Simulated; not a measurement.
{"formula": "PdSb2", "space_group": "Pa-3", "property": "surface energy and work function", "of": {"face": "(1 1 1)", "termination": "3 Sb, with Sb at 0.95 Å beneath it as cut"}, "method": {"name": "r²SCAN on a slab", "program": "dft", "known_error": "In our r²SCAN tests, work functions were 0.2 eV too low on average and up to 0.7 (37 faces of 16 crystals), and five elements' mean surface energies within 21% of measurement; compounds' are untested."}, "notes": ["The surface stress is rough: in our test on one face of a metal, it went from 0.8 to 1.9 N/m with the mesh and the thickness.", "The cut breaks 8.1 Pd–Sb (2.70 Å) and 5.4 Sb–Sb (2.85 Å) bonds per nm², for the two new faces together.", "The slab is bare and stoichiometric. A learned potential (PET-OMat) chose its cut and starting positions, from which r²SCAN relaxed it. A reconstruction may have been missed, and no other thickness was tried.", "The values leave out spin–orbit coupling."], "structure": {"cell": {"a": 6.525}, "sites": [["Pd", "4a", 0, 0, 0], ["Sb", "8c", 0.3741, 0.3741, 0.3741]], "relaxed_in": "r²SCAN", "starting_structure": "a measured one from the Crystallography Open Database", "slab": {"atoms": 36, "thickness_A": 11.3, "surface_cell": {"a": 9.23, "b": 9.23, "gamma": 60.0}}}, "values": {"surface_energy_J_per_m2": 0.92, "work_function_eV": 4.49, "tensile_surface_stress_averaged_over_directions_N_per_m": 0.7, "outer_atoms_move_out_from_slab_middle_A": {"Sb": -0.34}}, "ground_state": {"method": "r²SCAN", "program": "dft", "energy_above_hull_meV_per_atom": 0, "magnetic_order": "none"}, "notes_on_the_results": {"notes": ["Another cut of this face gives 0.86 J/m², as the mean of its two sides.", "Another cut of this face gives 0.85 J/m², as the mean of its two sides."]}, "run_times": {"this_property": ["The learned potential PET-OMat, first guess at the structure, which DFT may not use (12 atoms): 8 s on 4 vCPUs (AMD EPYC).", "The learned potential PET-OMat, screening and relaxations of candidate slabs, 3 runs (at most 112 atoms): from 65 s (1 face) to 8.7 min (8 faces) on 16 vCPUs, summing to 11 min.", "r²SCAN relaxation in a fixed cell, 6 runs (cell with vacuum): from 31 s (36 atoms, 16 k-points, 6 steps) to 12 min (72 atoms, 12 k-points, 9 steps) on 16 vCPUs (AMD EPYC), summing to 18 min.", "r²SCAN single point, 9 runs: from 26 s (36 atoms, 36 k-points, cell with vacuum) to 4.3 min (72 atoms, 24 k-points, cell with vacuum) on 16 vCPUs (AMD EPYC), summing to 13 min.", "r²SCAN single point (12 atoms, 648 k-points): 62 s on 4 vCPUs (AMD EPYC).", "Together these used 11 vCPU-hours.", "These runs were for 6 cuts of its faces together."]}}